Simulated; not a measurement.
{"formula": "SrCu(SeO3)2", "space_group": "C2/c", "property": "orbital make-up of the electronic states", "method": {"name": "r²SCAN, with Löwdin's projections of the states", "program": "our DFT code", "known_error": "In our tests on 61 crystals, our DFT code and VASP agreed within 0.05 eV on a centre and 1 point on a share nine times in ten, but another choice of orbitals often changes a share by 10 to 60% of itself, and typically moves a centre by 0.1 eV, or by 0.3 for an early metal's d and 0.7 for a metal's p."}, "notes": ["Our DFT code projects the states on free atoms' orbitals, made orthogonal by Löwdin's method, and our own script averages over energy, so counts and shares are approximate.", "A shell's centre is the mean energy of the middle 80% of its filled states, over all its element's atoms, and its marks are the means around their 10% and 90% points. Its count includes its share of the bonds, so a formally empty shell has one too.", "What a shell has below the lowest energy that is counted, as in the 2s bands of N, O and F, is left out, so its count can be short.", "Energies are from the valence-band top, and states are counted down to −12 eV. A shell may have gaps between its marks, so its centre is a mean and needn't be a level. Weight in a distant band can pull a mark far out, and the centre too.", "The shares of the highest filled and the lowest empty state are means over any states that are degenerate with them. Those within 0.3 eV can differ, since a flatter band nearby can outweigh that state.", "The rest of the states lies in shells that aren't named, such as most elements' outer s, or in no orbital, as between the atoms. Most metals' empty p shells aren't projected on, so their neighbours' counts and shares take in part of that weight.", "The empty d shell of Sr is projected on for the shares, and not for the counts.", "The d shell of Sr is wide enough to take in part of the neighbours' states, so its weight in the filled states can be too high.", "These states are calculated without spin–orbit coupling, which would split Se 4p.", "The remaining notes are on the crystal's structure and ground state.", "r²SCAN can choose the wrong magnetic order, or give one to a crystal that really has none."], "caution": "The crystal's structure or ground state is in some doubt; see the notes after the results.", "structure": {"cell": {"a": 8.009, "b": 5.135, "c": 14.913, "beta": 90.35}, "sites": [["Sr", "4e", 0, 0.0544, 0.25], ["Cu", "4a", 0, 0, 0], ["Se", "8f", 0.1461, 0.4969, 0.4071], ["O", "8f", 0.0249, 0.293, 0.0823], ["O", "8f", 0.0495, 0.2058, 0.8957], ["O", "8f", 0.1973, 0.4382, 0.3007]], "relaxed_in": "r²SCAN", "starting_structure": "a measured one from the Crystallography Open Database"}, "values": {"filled_shells": {"Cu 3d": {"electrons_per_atom": 9.2, "centre_eV": -2.19, "lower_mark_eV": -4.5, "upper_mark_eV": -0.7}, "Se 4p": {"electrons_per_atom": 2.1, "centre_eV": -5.22, "lower_mark_eV": -7.0, "upper_mark_eV": -1.5}, "O 2p": {"electrons_per_atom": 5.0, "centre_eV": -3.06, "lower_mark_eV": -6.4, "upper_mark_eV": -0.9}}, "shares_within_0.3_eV_of_the_valence_band_top_percent": {"O 2p": 62, "Cu 3d": 32, "Sr 4d": 1, "the rest": 4}, "shares_within_0.3_eV_of_the_conduction_band_bottom_percent": {"Cu 3d": 59, "O 2p": 33, "Se 4p": 1, "Sr 4d": 1, "the rest": 5}, "shares_of_the_highest_filled_state_percent": {"O 2p": 64, "Cu 3d": 31, "Se 4p": 1, "the rest": 4}, "shares_of_the_lowest_empty_state_percent": {"Cu 3d": 60, "O 2p": 32, "Se 4p": 2, "Sr 4d": 1, "the rest": 6}}, "ground_state": {"method": "r²SCAN", "program": "our DFT code", "energy_above_hull_meV_per_atom": 0, "magnetic_order": "antiferromagnetic"}, "notes_on_the_results": {"notes": ["The remaining notes are on the crystal's structure and ground state.", "Without a U, the gap in r²SCAN of a compound with moments on an open d shell can be several times too narrow."]}, "run_times": {"this_property": ["Our DFT code, r²SCAN single point with density of states, 2 runs (40 atoms, 54 k-points, 336-point k-mesh for the density of states, spin-polarised): 2.6 to 4.3 min each on 16 vCPUs (AMD EPYC).", "Of these, the runs added for the analysis of the shells used 70 vCPU-minutes.", "Of these, the runs added for the analysis of the band edges used 42 vCPU-minutes."]}}